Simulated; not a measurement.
{"formula": "Y5Al", "space_group": "Cmmm", "property": "a calculation that gave no result", "of": {"calculation": "the spins' linear response", "settings": {"transition": "Néel", "functional": "r2SCAN"}}, "method": {"name": "the spins' linear response, for the crystal as relaxed in r²SCAN", "program": "dft"}, "caution": "The crystal's structure or ground state is in some doubt; see the notes after the results.", "structure": {"cell": {"a": 4.843, "b": 15.09, "c": 4.847}, "sites": [["Y", "2a", 0, 0, 0], ["Y", "4i", 0, 0.3356, 0], ["Y", "4j", 0, 0.1552, 0.5], ["Al", "2c", 0.5, 0, 0.5]], "relaxed_in": "r²SCAN", "starting_structure": "a calculated one from the Alexandria database"}, "ground_state": {"method": "r²SCAN", "program": "dft", "energy_above_hull_meV_per_atom": 92, "magnetic_order": "antiferromagnetic"}, "notes_on_the_results": {"notes": ["The calculation in r²SCAN gave no ordering temperature. The response couldn't be completed, as happens where a moment dies on the finer mesh or the state is unstable, so there are no values.", "The remaining notes are on the crystal's structure and ground state.", "Another structure of this formula, one from Alexandria in space group P4/mmm, lies 43 meV per atom below the crystal.", "DFT often gives a metal weak moments that the real one lacks, so this one's may not be real."]}, "run_times": {"this_calculation": ["r²SCAN single point (12 atoms, 50 k-points, spin-polarised, light settings): 6 s on 4 vCPUs (AMD EPYC).", "r²SCAN single point with exchange couplings, stopped by an error (12 atoms, 324 k-points, spin-polarised): 19 min on 16 vCPUs (Intel Xeon).", "Together these used 5.1 vCPU-hours."]}}